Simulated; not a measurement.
{"formula": "TlSr2YBr8", "space_group": "P2/m", "property": "effective masses", "method": {"name": "r²SCAN+rVV10 without spin–orbit coupling or phonons, as the bare bands' conductivity masses, averaged over each edge's carriers at 300 K", "program": "The DFT code and BoltzTraP2 26.3.1"}, "notes": ["A carrier's mass is the harmonic mean over directions.", "The distance to the next band is the least at one k-point, among the states within 0.1 eV of the edge.", "Spin–orbit coupling on its heavy atoms can change the masses markedly.", "Values are capped at 50 mₑ. A heavier mass is only rough, and the interpolation's noise can make it far too light.", "Coordinates of k are in the reciprocal axes of the conventional cell.", "The remaining notes are on the crystal's structure and ground state.", "The gap of a halide in r²SCAN+rVV10 is typically 25 to 35% too narrow, by our tests."], "caution": "Some of these results are doubtful; see the notes after them.", "values": {"electron_mass_mₑ": 7.0, "electron_masses_by_direction_mₑ": {"at 21° from [101]": 3.5, "at 23° from the normal to the bc plane": 8.1, "along b": "over 50"}, "electron_density_of_states_mass_mₑ": 13, "effective_density_of_conduction_states_at_300_K_per_cm3": 1.2e+21, "conduction_bottom_at": "zone-boundary point k = (0, 0, 0.5)", "distance_to_the_next_conduction_band_eV": 0.0, "hole_mass_mₑ": 0.99, "hole_masses_by_direction_mₑ": {"along b": 0.69, "at 3° from [10−1]": 0.7, "at 6° from [101]": 6.7}, "hole_density_of_states_mass_mₑ": 1.4, "effective_density_of_valence_states_at_300_K_per_cm3": 4e+19, "valence_top_at": "zone-boundary point k = (0.5, 0.5, 0)", "distance_to_the_next_valence_band_eV": 0.8}, "structure": {"cell": {"a": 6.729, "b": 9.267, "c": 7.033, "beta": 89.89}, "sites": [["Tl", "1a", 0, 0, 0], ["Sr", "2l", 0.5, 0.2494, 0.5], ["Y", "1b", 0, 0.5, 0], ["Br", "2m", 0.252, 0, 0.6231], ["Br", "2n", 0.2391, 0.5, 0.6641], ["Br", "4o", 0.2446, 0.2858, 0.1456]], "relaxed_in": "r²SCAN+rVV10", "starting_structure": "a calculated one from the Alexandria database"}, "ground_state": {"method": "r²SCAN+rVV10", "program": "dft", "energy_above_hull_meV_per_atom": 71, "magnetic_order": "none"}, "notes_on_the_results": {"notes": ["Electrons, whose edge lies at the zone-boundary point k = (0, 0, 0.5): 3.48 mₑ at 21° from [101], 8.05 at 23° from the normal to the bc plane and 60 along b, with a harmonic mean of 7.01. Their density-of-states mass, with all bands and valleys, is 13.2 mₑ. At the edge's own wavevector, the next band lies 0.01 eV higher. Among the states within 0.1 eV of the edge, that vertical distance falls to zero.", "HSE06 puts the conduction bottom at zone-boundary point k = (0, 0.5, 0.5), so the electrons' masses may differ from these."], "on_the_method": {"known_error": "We have no test on bands as narrow as its electrons', whose masses depend strongly on the functional, and whose real carriers often hop as small polarons, while in our tests the holes' masses of nine semiconductors were 13% off HSE06's."}}, "run_times": {"this_property": ["r²SCAN+rVV10 single point with band energies, 5 runs (12 atoms, 24 k-points): from 8 s (bands at 40 k-points) to 29 s (bands at 320 k-points) on 16 vCPUs (Intel Xeon), summing to 1.8 min.", "r²SCAN+rVV10 single point with band energies (12 atoms, 24 k-points, bands at 1 k-point): 15 s on 4 vCPUs (Intel Xeon).", "BoltzTraP2, band interpolation and Boltzmann transport (12 atoms, 4 bands, 515 irreducible k-points): 3 s on 4 vCPUs (Intel Xeon).", "Together these used 29 vCPU-minutes."]}}